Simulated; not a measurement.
{"formula": "Ag6ZnGa", "space_group": "P-1", "property": "optical response and colour of a metal", "method": {"name": "r²SCAN", "program": "dft", "known_error": "In our tests on 21 metals, its reflectance near 633 nm missed the measured one by 4 percentage points in the median, but by 19 to 28 in copper, TiN and AuAl₂, and in an earlier test by 38 in VN."}, "notes": ["The spectrum is that of independent particles, without local fields or spin–orbit coupling. The free electrons' damping isn't calculated, but taken as 0.1 eV. The transitions between bands are smeared by 0.1 eV, and their lifetimes, which would smooth peaks and dips, are left out.", "A reflectance is a flat surface's at normal incidence, and the colour is that of its mirror reflection in daylight. They and ε are means over polarisations. The film is free-standing and has that mean ε, and the sunlight is AM1.5G. The sphere is far smaller than the wavelength, and a value for a range is a mean over photon energy.", "r²SCAN puts the filled d bands of Ag too high, so any transitions from them begin too low, in a true metal by some tenths of an eV.", "The lowest plasmon is taken as the first energy at which ε₁ rises through zero with an ε₂ under 2, or under 5 if that zero is sharp. The strongest peak of energy loss can lie far higher.", "The remaining notes are on the crystal's structure and ground state.", "The crystal's structure is within 0.1 Å of space group R-3."], "values": {"unscreened_plasma_energy_of_free_electrons_eV": 6.97, "least_unscreened_plasma_energy_over_polarisations_eV": 6.09, "polarisation_of_plasmon_and_onset": "in the direction in which the crystal conducts best", "lowest_plasmon_eV": 7.4, "interband_onset_eV": null, "reflectance_percent": {"450 nm": 71, "550 nm": 79, "633 nm": 82, "650 nm": 83}, "permittivity_at_633_nm": {"ε1": -19, "ε2": 9.3}, "interband_ε2": {"0.5 eV": 78, "0.75 eV": 57, "1 eV": 42, "1.25 eV": 24, "1.5 eV": 15, "2 eV": 8.2, "3 eV": 5.3, "5 eV": 3.6}, "plasmonic_quality_−ε1/ε2_at_633_nm": 2.0, "colour_CIELAB": {"L*": 91, "a*": 1, "b*": 6, "C*": 6}, "sunlight_absorbed_by_an_opaque_piece_percent": 19, "daylight_through_a_10_nm_film_percent": 37, "width_of_hyperbolic_range_eV": 0.0, "absorption_of_a_small_sphere_in_water_um2_per_um3": {"400 to 700 nm": 20, "700 to 1350 nm": 2.1}, "mean_interband_ε2_from_800_to_2500_nm": 40}, "structure": {"cell": {"a": 5.193, "b": 5.234, "c": 5.209, "alpha": 92.95, "beta": 92.95, "gamma": 92.85}, "sites": [["Ag", "2i", 0.0624, 0.7509, 0.4367], ["Ag", "2i", 0.249, 0.5656, 0.9359], ["Ag", "2i", 0.4366, 0.0643, 0.7509], ["Zn", "1a", 0, 0, 0], ["Ga", "1h", 0.5, 0.5, 0.5]], "relaxed_in": "r²SCAN", "starting_structure": "a calculated one from the Alexandria database"}, "ground_state": {"method": "r²SCAN", "program": "dft", "energy_above_hull_meV_per_atom": 83, "magnetic_order": "none"}, "notes_on_the_results": {"notes": ["The free electrons' plasma energy is 6.97 eV (7.4 at 33° from a, 7.4 at 38° from c and 6.1 at 55° from b). The plasmon is given for light polarised in the direction in which the crystal conducts best. With the transitions between bands, the lowest plasmon lies at 7.40 eV, where that polarisation's ε₁ rises through zero and ε₂, with the free electrons' part, is 1.8.", "For light polarised in the direction in which the crystal conducts best, the ε₂ of the transitions between bands is already over 1 at 0.3 eV, the lowest energy that is looked at, so no onset is given. A clear window, in which it stays under 1 just above the plasmon, is looked for only where the plasmon lies under 5 eV.", "At 633 nm, by axis, ε is −21 + 7.6i at 32° from a, −21 + 7.5i at 43° from b and −14 + 13i at 55° from b. Depending on the polarisation, the reflectance runs from 73 to 87%, a contrast of 15 points by the unrounded values.", "The absorption of a small sphere of it in water has no strong, clear peak between 0.5 and 5 eV, but rises to 113 μm² per μm³ by 5 eV. The sphere's plasmon needs ε₁ near −3.5 and a small ε₂.", "From 7.41 eV to 7.48 eV, ε₁ is negative for one polarisation and positive for another. But to count as hyperbolic it has to be larger in size than ε₂ in both, and no such range is 0.05 eV wide. Within that stretch it comes nearest at 7.44 eV, where ε is −0.04 + 2.0i at 51° from b and 0.04 + 1.8i at 27° from a."]}, "run_times": {"this_property": ["r²SCAN single point with independent-particle optics (8 atoms, 432 k-points, 114 bands, k·p interpolation between the k-points): 1.7 min on 16 vCPUs (Intel Xeon)."]}}